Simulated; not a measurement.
{"formula": "BaSrZrO4", "space_group": "I4mm", "property": "orbital make-up of the electronic states", "method": {"name": "r²SCAN, with Löwdin's projections of the states", "program": "our DFT code", "known_error": "In our tests on 61 crystals, our DFT code and VASP agreed within 0.05 eV on a centre and 1 point on a share nine times in ten, but another choice of orbitals often changes a share by 10 to 60% of itself, and typically moves a centre by 0.1 eV, or by 0.3 for an early metal's d and 0.7 for a metal's p."}, "notes": ["Our DFT code projects the states on free atoms' orbitals, made orthogonal by Löwdin's method, and our own script averages over energy, so counts and shares are approximate.", "A shell's centre is the mean energy of the middle 80% of its filled states, over all its element's atoms, and its marks are the means around their 10% and 90% points. Its count includes its share of the bonds, so a formally empty shell has one too.", "What a shell has below the lowest energy that is counted, as in the 2s bands of N, O and F, is left out, so its count can be short.", "Energies are from the valence-band top, and states are counted down to −12 eV, or −17 for Ba 5p. A shell may have gaps between its marks, so its centre is a mean and needn't be a level. Weight in a distant band can pull a mark far out, and the centre too.", "The shares of the highest filled and the lowest empty state are means over any states that are degenerate with them. Those within 0.3 eV can differ, since a flatter band nearby can outweigh that state.", "The rest of the states lies in shells that aren't named, such as most elements' outer s, or in no orbital, as between the atoms. Most metals' empty p shells aren't projected on, so their neighbours' counts and shares take in part of that weight.", "The empty d shells of Ba and Sr are projected on for the shares, and not for the counts.", "The d shells of Ba and Sr are wide enough to take in part of the neighbours' states, so their weight in the filled states can be too high.", "These states are calculated without spin–orbit coupling, which would split Ba 5p.", "The remaining notes are on the crystal's structure and ground state.", "The gap in r²SCAN is typically 20 to 30% too narrow, by our tests."], "structure": {"cell": {"a": 4.159, "c": 13.121}, "sites": [["Ba", "2a", 0, 0, 0], ["Sr", "2a", 0, 0, 0.2942], ["Zr", "2a", 0, 0, 0.6505], ["O", "2a", 0, 0, 0.4868], ["O", "2a", 0, 0, 0.8095], ["O", "4b", 0, 0.5, 0.1544]], "relaxed_in": "r²SCAN", "starting_structure": "a calculated one from the Alexandria database"}, "values": {"filled_shells": {"Ba 5p": {"electrons_per_atom": 5.9, "centre_eV": -10.45, "lower_mark_eV": -10.7, "upper_mark_eV": -9.6}, "Zr 4d": {"electrons_per_atom": 1.9, "centre_eV": -2.69, "lower_mark_eV": -3.9, "upper_mark_eV": -1.4}, "O 2p": {"electrons_per_atom": 5.2, "centre_eV": -1.43, "lower_mark_eV": -3.2, "upper_mark_eV": -0.3}}, "shares_within_0.3_eV_of_the_valence_band_top_percent": {"O 2p": 92, "Sr 4d": 2, "Ba 5d": 2, "the rest": 4}, "shares_within_0.3_eV_of_the_conduction_band_bottom_percent": {"Zr 4d": 87, "Sr 4d": 5, "Ba 5d": 5, "O 2p": 2, "the rest": 1}, "shares_of_the_highest_filled_state_percent": {"O 2p": 97, "the rest": 2}, "shares_of_the_lowest_empty_state_percent": {"Zr 4d": 89, "Sr 4d": 5, "Ba 5d": 5, "the rest": 1}}, "ground_state": {"method": "r²SCAN", "program": "our DFT code", "energy_above_hull_meV_per_atom": 48, "magnetic_order": "none"}, "notes_on_the_results": {"notes": ["The highest energy at which Ba 5p holds most of the states is −10.26 eV, and the next band begins 6.10 eV above that."]}, "run_times": {"this_property": ["Our DFT code, r²SCAN single point with density of states, 2 runs (7 atoms, 7×7×7 k-mesh, 14×14×14 k-mesh for the density of states): 12 to 15 s each on 16 vCPUs (AMD EPYC).", "Of these, the runs added for the analysis of the shells (methods run: r²SCAN) used 3.2 vCPU-minutes.", "Of these, the runs added for the analysis of the band edges (methods run: r²SCAN) used 4.0 vCPU-minutes.", "A calculation may also rest on runs that weren't added for it."]}}